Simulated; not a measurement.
{"material": "amorphous Zr₅₀Nb₃₀La₂₀ oxide", "nominal_atomic_percent": {"La": 6.56, "Nb": 9.84, "O": 67.21, "Zr": 16.39}, "how_its_cells_were_made": "The learned potential PET-MAD-S 1.6 cooled 6 melts of about 98 atoms (starting temperature 3800 to 4400 K) at 83 to 97 K/ps, with its pressure corrected to DFT's, to 45% of their starting temperature, and then to 300 K in a few ps. VASP, in r²SCAN+rVV10 without spin, then relaxed each glass's atoms and volume at 0 K. Springs kept the hot anions from pairing. So fast a quench leaves more disorder than a real glass has, and the composition may really crystallise or unmix.", "cell": "Number 2 of 6. One cell's values scatter about the glass's.", "atoms_in_the_cell": {"La": 7, "Nb": 9, "O": 65, "Zr": 16}, "structure": {"method": "A learned potential's quench, last relaxed in r²SCAN+rVV10 by our DFT code.", "cubic_cell_side_angstrom": 11.178, "positions_angstrom": {"La": [[10.34, 10.29, 4.1], [4.86, 8.42, 7.44], [1.07, 2.32, 9.73], [7.83, 10.48, 8.87], [4.96, 7.37, 3.1], [9.64, 5.67, 10.57], [6.65, 1.55, 6.2]], "Nb": [[10.01, 1.79, 6.45], [2.55, 3.44, 3.7], [0.2, 4.61, 6.7], [7.51, 8.23, 5.17], [4.06, 5.12, 9.71], [6.9, 2.94, 9.96], [1.6, 7.65, 5.17], [5.86, 3.62, 3.76], [9.15, 1.03, 0.76]], "O": [[1.68, 9.83, 5.13], [10.83, 2.9, 7.78], [0.88, 5.91, 5.45], [7.87, 0.05, 1.83], [8.25, 4.09, 9.58], [0.14, 7.96, 3.66], [0.17, 8.39, 6.38], [2.39, 1.2, 0.42], [9.15, 10.12, 10.91], [5.96, 2.2, 8.51], [7.59, 3.36, 3.05], [10.21, 3.56, 5.44], [6.6, 9.31, 10.54], [1.7, 4.42, 7.81], [4.14, 2.95, 2.56], [4.02, 3.83, 4.92], [5.74, 4.81, 10.22], [7.52, 7.38, 3.46], [1.15, 3.1, 2.21], [4.86, 0.66, 10.39], [1.0, 10.24, 2.49], [8.9, 1.54, 4.88], [10.28, 5.78, 7.66], [0.05, 0.42, 6.13], [9.43, 9.04, 2.4], [3.47, 8.62, 0.91], [1.28, 8.63, 8.77], [0.84, 0.04, 8.96], [8.6, 6.98, 1.06], [4.81, 0.25, 1.71], [2.48, 5.12, 2.92], [5.84, 10.69, 7.6], [2.69, 7.79, 3.54], [8.62, 1.19, 7.52], [3.21, 3.7, 10.88], [2.61, 6.16, 10.93], [9.25, 2.8, 1.15], [1.64, 3.29, 5.45], [8.09, 1.34, 10.33], [3.87, 9.66, 9.55], [1.0, 8.85, 0.1], [4.29, 4.56, 7.96], [4.7, 10.11, 4.31], [7.6, 10.04, 4.63], [6.5, 3.72, 5.48], [4.16, 7.02, 9.18], [5.56, 5.27, 2.98], [2.35, 1.26, 3.69], [5.9, 1.52, 3.97], [9.25, 7.45, 5.27], [0.26, 4.26, 10.86], [2.98, 7.61, 6.34], [2.94, 2.02, 8.42], [5.75, 7.63, 5.4], [4.16, 1.43, 6.28], [6.14, 2.74, 0.47], [10.05, 9.82, 8.05], [10.97, 0.68, 0.17], [3.1, 10.43, 7.13], [9.91, 5.0, 3.08], [7.73, 8.36, 7.22], [0.35, 6.57, 1.43], [9.81, 7.78, 9.55], [10.35, 1.12, 2.71], [6.13, 9.14, 1.9]], "Zr": [[2.65, 8.11, 10.16], [9.58, 6.92, 3.01], [4.23, 0.47, 8.45], [3.25, 11.16, 5.04], [4.25, 2.06, 0.73], [1.52, 4.96, 1.04], [3.25, 3.3, 6.81], [1.13, 1.0, 1.94], [4.91, 9.99, 0.22], [1.06, 10.06, 7.25], [1.39, 8.34, 2.04], [10.97, 9.78, 10.0], [9.73, 7.8, 7.51], [9.46, 3.06, 3.34], [8.02, 8.9, 0.99], [6.21, 10.96, 3.12]]}}, "density": {"method": "The volume that VASP's r²SCAN+rVV10 gave after the learned potential's quench.", "known_error": "It was 4% from the measured density (root mean square) in 45 oxide glasses and dense films.", "g_per_cm3": 5.12}, "thermal_conductivity": {"method": "Calculated by the harmonic theory of Allen and Feldman, in r²SCAN+rVV10 without spin, by our plane-wave PAW DFT code. That relaxed the cell's atoms again at its volume, to 0.003 eV/Å, and found its force constants by perturbation theory, at 500 eV and Γ. They were interpolated to 4×4×4 wavevectors, with the long-ranged forces of the Born charges. A mode's diffusivity sums its couplings to the others by the heat flux, and we gave that sum's delta function a Gaussian's standard deviation of 1.1 meV, which is four spacings of the lower half of the modes. The modes have Bose–Einstein statistics, and the structure is frozen at every temperature. Anharmonicity, the long free paths of sound waves, any electrons' heat and a film's interfaces are left out.", "known_error": "It usually reads low, and it failed its check on films. For about 55 bulk oxide glasses at room temperature, it gave a median 0.8 of the measured value, and 0.65 to 1.1 for eight in ten. About a quarter of those were measured as diffusivities, which we multiplied by our own heat capacities. For 19 oxide and nitride films the median was 0.8 too, but that range was 0.5 to 1.6, and it predicted the changes between one laboratory's films no better than assuming none. In–Zn and In–Ga–Zn oxides read 0.45 to 0.75, and no oxide of Hf or Zr could be checked. Other temperatures are nearly unchecked, and the cold values can be much lower still, as Si₃N₄'s was at 100 K.", "at_300_k_w_per_m_k": 0.798, "along_x_y_and_z_at_300_k_w_per_m_k": [0.796, 0.81, 0.788], "by_temperature_w_per_m_k": {"100 K": 0.414, "150 K": 0.563, "200 K": 0.669, "250 K": 0.744, "300 K": 0.798, "400 K": 0.865, "500 K": 0.903, "600 K": 0.925}}, "dielectric_response": {"method": "Perturbation theory in r²SCAN+rVV10 by our DFT code, on a shifted 2×2×2 mesh, with the ions' part from the harmonic modes at Γ. One soft mode can dominate that part in a cell.", "known_error": "These weren't themselves checked against measurements. In 356 oxide cells both constants were a median 2% above those of a method in VASP, whose static constant erred by about 25% against measured oxides. That one was 1.6 to 1.8 times too high for five of nine films with much La or Zr, and only 0.4 to 0.6 of the four highest measured constants, those of Nb₂O₅, SrTa₂O₆, LaLuO₃ and a bismuth borate.", "electronic_dielectric_constant": 4.29, "static_dielectric_constant": 20.9, "mean_born_charges_e": {"La": 4.44, "Nb": 5.55, "O": -2.5, "Zr": 5.11}}, "run_times": ["r²SCAN+rVV10 relaxation, perturbation theory with a field and Allen–Feldman sums in our DFT code (97 atoms): 757 s on 16 vCPUs (AMD EPYC)."]}